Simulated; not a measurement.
{"formula": "MnNBr3", "space_group": "C2/m", "property": "relaxed structure and formation energy", "method": {"name": "r²SCAN+U+rVV10 (U = 1.7 eV on Mn)", "program": "dft", "known_error": "On oxides and halides with a U in our tests, it missed measured formation enthalpies by 0.03 eV per atom and volumes by 2% on average. Its competing phases and elements may have used any of our builds. Put on one zero, their energies agreed within 0.13 meV per atom in nine of ten, but about one magnetic run in fifty ended in another state."}, "notes": ["DFT took every step of the relaxation. No distortion of lower symmetry was looked for, except any that an order of spins or orbitals brings, so the crystal may be unstable against one.", "The hull is built from a list of measured and predicted phases of these elements, in the same method. Most of those were relaxed by a learned potential and then loosely by DFT, which in a few left the potential's cell as it was.", "The energies of the metals with a U, and of O₂, F₂ and Cl₂, each have a shift that is fitted to measured formation enthalpies.", "A label such as Br1 counts that element's sites, in the structure's order.", "The formation energy is relative to Mn's fitted energy, N₂ molecules and solid Br₂.", "In our tests on five chlorides and bromides, the gap in r²SCAN with a U was up to 1.5 eV too narrow.", "r²SCAN+U+rVV10 can choose the wrong magnetic order, or give one to a crystal that really has none."], "caution": "Some of these results are doubtful; see the notes after them.", "structure": {"cell": {"a": 6.75, "b": 10.751, "c": 8.816, "beta": 90.95}, "sites": [["Mn", "4g", 0, 0.1701, 0], ["N", "4i", 0.4192, 0, 0.5039], ["Br", "4i", 0.1265, 0, 0.1692], ["Br", "8j", 0.1534, 0.3244, 0.1672]], "relaxed_in": "r²SCAN+U+rVV10 (U = 1.7 eV on Mn)", "before_relaxation": {"source": "a calculated one from the Alexandria database", "space_group": "P-1", "cell": {"a": 6.444, "b": 6.447, "c": 10.913, "alpha": 75.07, "beta": 82.83, "gamma": 64.77}, "sites": [["Mn", "2i", 0.1711, 0.1705, 0.4996], ["N", "2i", 0.0759, 0.4233, 0.0237], ["Br", "2i", 0.1109, 0.8263, 0.639], ["Br", "2i", 0.1764, 0.5263, 0.3599], ["Br", "2i", 0.4623, 0.1122, 0.6403]]}}, "values": {"formation_energy_eV_per_atom": -0.679, "energy_above_hull_meV_per_atom": 77, "band_gap_eV": 0.73, "gap_is_direct": false, "least_direct_gap_eV": 0.77, "density_g_per_cm3": 3.2, "volume_Å3_per_atom": 31.98, "magnetic_order": "antiferromagnetic", "kind_of_order_is_decided_in_this_method": true, "net_moment_μB_per_formula_unit": 0.0, "dimensions_of_bonding": 2, "is_polar": false, "nearest_neighbours_Å": {"N–N": 1.09, "Mn–Br": 2.44}, "neighbours": {"Mn": "6 Br (2 at 2.44, 2 at 2.50 and 2 at 2.79 Å) [MnBr₆ octahedron, uneven bonds, angles 86 to 94°]", "N": "1 N at 1.09 Å", "Br1": "2 Mn at 2.50 Å (94° apart)", "Br2": "2 Mn at 2.44 and 2.79 Å (93° apart)"}, "shortest_distances_of_other_pairs_Å": {"Mn–Mn": 3.66}, "lowest_mixture_of_other_formulas": [{"formula": "MnBr2", "space_group": "P-3m1", "share_of_atoms": 0.6, "formation_energy_eV_per_atom": -1.259, "structure_is_from": "the Materials Project"}, {"formula": "Br2", "share_of_atoms": 0.2}, {"formula": "N2", "share_of_atoms": 0.2}], "energy_above_that_mixture_meV_per_atom": 77}, "notes_on_the_results": {"notes": ["The crystal's relaxation began in space group P-1 with 10 atoms in the primitive cell, and ended within 0.03 Å of the higher symmetry of space group C2/m.", "Through its 6 Br, Mn shares edges with 3 Mn. That count leaves out N.", "The strongest bonds, judged by their lengths, form layers and separate N₂ groups, and the shortest contact between those is N–Br at 3.50 Å.", "No other structure of this formula was found to lie lower.", "Occupations of the d shells' natural orbitals, out of 1 for each spin, with U = 1.7 eV on Mn: Mn, majority 1.00 × 3, 0.99, 0.71 and minority 0.24, 0.14, 0.06, 0.05, 0.04.", "The electrons with a U may settle in several states, and this is the lowest that a search found in this cell.", "The band gap is indirect, from a point near k = (0.24, 0.99, −0.38) to a point near k = (0, 0.55, 0.5). The least direct gap lies at a point near k = (0.22, 0.59, −0.49). Here k is in the reciprocal axes of the conventional cell."]}, "run_times": {"relaxation_and_ground_state": ["The learned potential PET-OMat, first guess at the structure, which DFT may not use (10 atoms): 10 s on 4 vCPUs (AMD EPYC).", "r²SCAN+U+rVV10 single point, 13 runs (10 atoms, spin-polarised): from 10 s (18 k-points, light settings) to 27 s (45 k-points, light settings) on 4 vCPUs (Intel Xeon), summing to 3.8 min.", "r²SCAN+U+rVV10 single point, 35 runs (spin-polarised): from 5 s (10 atoms, 48 k-points, light settings) to 26 s (10 atoms, 144 k-points) on 16 vCPUs, summing to 6.0 min.", "r²SCAN+U+rVV10 search for the lowest filling of the orbitals, 4 runs (10 atoms, 12 k-points, spin-polarised, light settings): 27 to 60 s each on 4 vCPUs (Intel Xeon), summing to 2.5 min.", "r²SCAN+U+rVV10 relaxation, unconverged (10 atoms, 60 k-points, spin-polarised, 30 steps): 2.8 min on 16 vCPUs (Intel Xeon).", "r²SCAN+U+rVV10 relaxation, 17 runs (spin-polarised): from 7 s (10 atoms, 75 k-points, 2 steps) to 61 s (10 atoms, 75 k-points, 11 steps) on 16 vCPUs, summing to 6.9 min.", "r²SCAN+U+rVV10 single point with band energies, 2 runs (10 atoms, 144 k-points, spin-polarised): 20 s (bands at 165 k-points) and 61 s (bands at 239 k-points) on 16 vCPUs.", "Together these used 5.0 vCPU-hours."]}}